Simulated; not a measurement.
{"material": "amorphous La₀.₉Y₀.₁O₁.₅ on Si", "family": "amorphous insulators on silicon, germanium and other cubic channels", "design": {"channel": "Si", "host": "La", "guest": "Y", "share": 0.1, "nitrogen": 0}, "what": "band alignment of amorphous La₀.₉Y₀.₁O₁.₅ and Si(001), as the mean of 10 stacks", "method": "A stack is periodic, with two abrupt interfaces on Si(001), and has no native oxide, interlayer, hydrogen or fixed charge. The insulator has just enough extra anions to take the electrons of the faces' cut bonds. The insulator was melted and quenched between the faces by the learned potential PET-MAD, with every mass set to 25 u, under restraints that keep the channel whole, its back bonds free of anions, the anions apart and the film unpolarised. Then r²SCAN relaxed it for up to about eight steps at one k-point, with the channel's inner planes held, and lined up the two sides by the potentials at their atoms. The insulator's edges are medians over 6 cells of the glass alone, which PET-MAD quenched and r²SCAN relaxed. They are from PBE0 with 1/ε∞ of exact exchange, in one snapshot of PET-MAD's zero-point and 300 K vibrations. The channel's edges are HSE06's at r²SCAN's lattice, with the valence edge raised as spin–orbit coupling raises r²SCAN's. The code is our DFT code, but for the channel's lattice and spin–orbit shift and the glass's ε∞, which are VASP's. The optical permittivity is from r²SCAN in VASP.", "check_against_measurements": {"summary": "This method failed its check, against internal photoemission from one group on 12 channels and photoemission from seven groups on silicon. Between channels, a change in the insulator's conduction edge over the channel's valence edge was 0.68 eV off (root mean square), where 0.5 was allowed and predicting no change gives 0.70. A change of insulator was 0.69 eV off for electrons, against 0.64, and 0.87 for holes, against 0.92. Without silica, both were about twice as far off as predicting no change. Against internal photoemission, the conduction edges of insulators other than silica lay 0.5 eV too low on silicon, on average, and 0.5 eV too high on germanium. Barriers for holes were 0.7 eV too high on average, and Al₂O₃'s and HfO₂'s on silicon 0.9 to 2.3 eV too high. Nine of the alloy channels weren't compared, SiGe among them. The channel's gap, which the barrier for electrons subtracts, is unchecked, as are the density, the permittivity and the bonds.", "properties": {}}, "caveats": ["The potential feels no long-range field, and it sets where the ions near the interface end up, and so the interface's dipole. Melting eight pairs again in r²SCAN moved their mean barriers by up to 0.7 eV, and the standard errors leave that out.", "A stack has a gap if r²SCAN gives it over 0.3 eV at its one k-point. The others are averaged in, and the mean is unsound if they are the majority.", "By our own rule, a cell is partly crystallised if its cations' strongest Bragg peak is over half a perfect crystal's. Glassy ones have 0.15 to 0.4 of it, and some lie between.", "The hybrid's gaps of these glasses can miss those of real films by about 2 eV either way. Silica's is 9.9 eV against a measured 8.9 (Afanas'ev and Stesmans, 2000)."], "against_photoemission": "This very pair wasn't compared. In the check's AlLaO₃ on Si, the insulator's conduction edge over the channel's valence edge is within 0.1 eV of one group's measured value, and the barrier for holes is 0.36 eV above what follows from that group's gap of the insulator. In the check's LaLuO₃ on Si, the insulator's conduction edge over the channel's valence edge is 0.12 eV below one group's measured value, and the barrier for holes is 0.21 eV above what follows from that group's gap of the insulator. In the check's LaScO₃ on Si, the insulator's conduction edge over the channel's valence edge is 0.18 eV below one group's measured value, and the barrier for holes is within 0.1 eV of what follows from that group's gap of the insulator. This design may miss by another amount.", "percent_of_stacks_with_a_gap": 100.0, "channel_gap_ev": 1.117, "values": {"electron_barrier_ev": 1.747, "hole_barrier_ev": 2.261, "insulator_gap_ev": 5.125, "density_g_cm3": 5.864, "optical_permittivity": 4.096}, "standard_errors_of_sampling": {"electron_barrier_ev": 0.177, "hole_barrier_ev": 0.088, "insulator_gap_ev": 0.135, "density_g_cm3": 0.064, "optical_permittivity": 0.054}, "standard_deviation_between_stacks_ev": 0.22, "with_the_glass_edges_from": {"r2scan": {"electron_barrier_ev": 1.165, "hole_barrier_ev": 1.404}, "hse06": {"electron_barrier_ev": 1.472, "hole_barrier_ev": 2.07}, "dielectric_dependent_pbe0_at_rest": {"electron_barrier_ev": 1.796, "hole_barrier_ev": 2.414}}, "partly_crystallised_but_counted_with_the_rest": {"stacks": "2 of 10", "cells_of_the_glass": "2 of 6"}, "definitions": "The barrier for holes is the channel's valence edge less the insulator's, and that for electrons is the insulator's conduction edge less the channel's. By our own rule, the glass's valence edge passes over one filled level for every 20 anions, which in oxides usually puts it 0.2 to 0.7 eV under the highest, and with nitrogen can put it further. Its conduction edge passes over up to as many empty levels that are spread over fewer than ten atoms.", "run_times": ["r²SCAN and HSE06 on the channel's crystal in our DFT code (8 atoms): 26 s on 16 vCPUs (Intel Xeon).", "melt, quench and vibrations of the glass with PET-MAD, 6 runs (95 atoms): 1,788 to 1,852 s each on 4 vCPUs (AMD EPYC).", "r²SCAN relaxation of the glass in our DFT code, 6 runs (95 atoms): 297 to 774 s each on 16 vCPUs (AMD EPYC, Intel Xeon).", "levels of the glass in our DFT code, once with HSE06 and twice with dielectric-dependent PBE0, 6 runs (95 atoms): 332 to 578 s each on 16 vCPUs (AMD EPYC, Intel Xeon).", "melt and quench of the insulator on the channel with PET-MAD, 10 runs (204 atoms): 980 to 2,037 s each on 16 vCPUs (AMD EPYC).", "r²SCAN relaxation of the stack in our DFT code, 10 runs (204 atoms): 153 to 421 s each on 16 vCPUs (AMD EPYC, Intel Xeon)."]}